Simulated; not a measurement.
{"series": "The ions of Pd(allyl)X, in the gas", "what_changes": "the ligand X", "about": "These values are gathered from the members' own records, and the series may have further members that aren't given here. A pair of members is compared in the methods that have both. The methods disagree on it if two put it in opposite orders, each by more than any stated margin, and it's otherwise too close to tell if one is within that margin. Signs are counted likewise. A percentage is null where the mean size is within the margin. Agreement between methods doesn't show that they're right.", "quantities": [{"quantity": "the vertical ionisation energy, in eV", "methods_and_checks": ["Single points in PySCF, in a triple-zeta basis with diffuse functions (quadruple zeta for CCSD(T)), on ωB97X-D3(BJ) structures, with a shared spin–orbit shift and, unless the value is vertical, zero-point energy. A member may never have been made. The check that follows covers only the members that are marked as within it. On 24 measured vertical ionisation energies of transition metals' compounds (d⁰ and d¹⁰ halides and oxides, metallocenes and two carbonyls), ωB97M-V is off by a mean of 0.22 eV (2.3%), which passes the limit of 5% that was set beforehand, as do its trends."], "members": [{"member": "PdCp(allyl) (X = Cp)", "ωB97M-V": 7.17, "PBE0-D3(BJ)": 7.06, "r²SCAN-D4": 6.97, "B2GP-PLYP-D3(BJ)": 7.11, "CCSD(T)": 7.24}, {"member": "Pd(MeCp)(allyl) (X = MeCp, methylcyclopentadienyl)", "ωB97M-V": 7.06, "PBE0-D3(BJ)": 6.94, "r²SCAN-D4": 6.85, "B2GP-PLYP-D3(BJ)": 7.0}, {"member": "Pd(allyl)2 (X = allyl, allyl)", "note": "In the reference determinant of B2GP-PLYP-D3(BJ), Pd(allyl)2⁺ at the neutral's structure is a mixture of spins (⟨S²⟩ is 0.95, against 0.75 for a pure doublet), which makes B2GP-PLYP-D3(BJ) less sure.", "ωB97M-V": 7.7, "PBE0-D3(BJ)": 7.61, "r²SCAN-D4": 7.59, "B2GP-PLYP-D3(BJ)": 7.84, "CCSD(T)": 7.74}, {"member": "Pd(allyl)H (X = H)", "ωB97M-V": 8.3, "PBE0-D3(BJ)": 8.28, "r²SCAN-D4": 8.28, "B2GP-PLYP-D3(BJ)": 8.44, "CCSD(T)": 8.43}, {"member": "Pd(allyl)F (X = F)", "ωB97M-V": 9.12, "PBE0-D3(BJ)": 9.06, "r²SCAN-D4": 9.01, "B2GP-PLYP-D3(BJ)": 9.37, "CCSD(T)": 9.39}, {"member": "Pd(allyl)(NH2) (X = NH2, amido)", "ωB97M-V": 7.88, "PBE0-D3(BJ)": 7.83, "r²SCAN-D4": 7.85, "B2GP-PLYP-D3(BJ)": 8.04, "CCSD(T)": 7.99}, {"member": "Pd(allyl)(OH) (X = OH, hydroxo)", "ωB97M-V": 8.43, "PBE0-D3(BJ)": 8.35, "r²SCAN-D4": 8.3, "B2GP-PLYP-D3(BJ)": 8.72, "CCSD(T)": 8.69}], "agreement": {"margin": 0.05, "all methods": {"on_each_member's_sign": {"agree": 7, "disagree": 0}, "on_each_pair's_order": {"agree": 20, "disagree": 0, "too_close_to_tell": 1}}, "PBE0-D3(BJ) against ωB97M-V": {"on_each_member's_sign": {"agree": 7, "disagree": 0}, "on_each_pair's_order": {"agree": 21, "disagree": 0}, "mean_difference": -0.0757, "mean_absolute_difference_as_percent_of_the_mean_size": 1.0, "mean_absolute_difference_in_changes_between_members_as_percent_of_their_mean_size": 4.8}, "r²SCAN-D4 against ωB97M-V": {"on_each_member's_sign": {"agree": 7, "disagree": 0}, "on_each_pair's_order": {"agree": 20, "disagree": 0, "too_close_to_tell": 1}, "mean_difference": -0.116, "mean_absolute_difference_as_percent_of_the_mean_size": 1.5, "mean_absolute_difference_in_changes_between_members_as_percent_of_their_mean_size": 10.0}, "B2GP-PLYP-D3(BJ) against ωB97M-V": {"on_each_member's_sign": {"agree": 7, "disagree": 0}, "on_each_pair's_order": {"agree": 21, "disagree": 0}, "mean_difference": 0.123, "mean_absolute_difference_as_percent_of_the_mean_size": 2.0, "mean_absolute_difference_in_changes_between_members_as_percent_of_their_mean_size": 18.2}, "CCSD(T) against ωB97M-V": {"on_each_member's_sign": {"agree": 6, "disagree": 0}, "on_each_pair's_order": {"agree": 15, "disagree": 0}, "mean_difference": 0.147, "mean_absolute_difference_as_percent_of_the_mean_size": 1.8, "mean_absolute_difference_in_changes_between_members_as_percent_of_their_mean_size": 14.1}}}, {"quantity": "the adiabatic ionisation energy, in eV", "methods_and_checks": ["Single points in PySCF, in a triple-zeta basis with diffuse functions (quadruple zeta for CCSD(T)), on ωB97X-D3(BJ) structures, with a shared spin–orbit shift and, unless the value is vertical, zero-point energy. A member may never have been made. Each ion has the lowest form that any start reached. Other isomers weren't searched for, and may lie lower. The check that follows covers only the members that are marked as within it. On 23 measured adiabatic ionisation energies of transition metals' compounds (small oxides, carbonyls, Cp compounds and three monofluorides), ωB97M-V is off by a mean of 0.22 eV (2.9%), which passes the limit of 5% that was set beforehand, as do its trends."], "members": [{"member": "PdCp(allyl) (X = Cp)", "ωB97M-V": 6.9, "PBE0-D3(BJ)": 6.81, "r²SCAN-D4": 6.75, "B2GP-PLYP-D3(BJ)": 6.86, "CCSD(T)": 6.98}, {"member": "Pd(MeCp)(allyl) (X = MeCp, methylcyclopentadienyl)", "ωB97M-V": 6.69, "PBE0-D3(BJ)": 6.6, "r²SCAN-D4": 6.53, "B2GP-PLYP-D3(BJ)": 6.67}, {"member": "Pd(allyl)2 (X = allyl, allyl)", "note": "In the reference determinant of B2GP-PLYP-D3(BJ), Pd(allyl)2⁺ is a mixture of spins (⟨S²⟩ is 0.94, against 0.75 for a pure doublet), which makes B2GP-PLYP-D3(BJ) less sure.", "ωB97M-V": 7.35, "PBE0-D3(BJ)": 7.29, "r²SCAN-D4": 7.24, "B2GP-PLYP-D3(BJ)": 7.51, "CCSD(T)": 7.43}, {"member": "Pd(allyl)H (X = H)", "note": "Pd(allyl)H⁺ has 1 stretched or broken Pd–C bond (3.02 Å), 1 stretched or broken Pd–H bond (3.16 Å) and 1 new C–H contact at a bonding distance (1.09 Å). So this value isn't comparable with an intact ion's. ωB97M-V is 0.38 eV from CCSD(T) for this value, so the main value is unsure.", "ωB97M-V": 6.61, "PBE0-D3(BJ)": 6.72, "r²SCAN-D4": 7.06, "B2GP-PLYP-D3(BJ)": 6.95, "CCSD(T)": 6.99}, {"member": "Pd(allyl)F (X = F)", "ωB97M-V": 8.81, "PBE0-D3(BJ)": 8.76, "r²SCAN-D4": 8.74, "B2GP-PLYP-D3(BJ)": 9.03, "CCSD(T)": 9.07}, {"member": "Pd(allyl)(NH2) (X = NH2, amido)", "ωB97M-V": 7.34, "PBE0-D3(BJ)": 7.34, "r²SCAN-D4": 7.39, "B2GP-PLYP-D3(BJ)": 7.5, "CCSD(T)": 7.53}, {"member": "Pd(allyl)(OH) (X = OH, hydroxo)", "ωB97M-V": 8.23, "PBE0-D3(BJ)": 8.17, "r²SCAN-D4": 8.13, "B2GP-PLYP-D3(BJ)": 8.41, "CCSD(T)": 8.47}], "agreement": {"margin": 0.05, "all methods": {"on_each_member's_sign": {"agree": 7, "disagree": 0}, "on_each_pair's_order": {"agree": 18, "disagree": 2, "too_close_to_tell": 1}}, "PBE0-D3(BJ) against ωB97M-V": {"on_each_member's_sign": {"agree": 7, "disagree": 0}, "on_each_pair's_order": {"agree": 19, "disagree": 1, "too_close_to_tell": 1}, "mean_difference": -0.0343, "mean_absolute_difference_as_percent_of_the_mean_size": 0.9, "mean_absolute_difference_in_changes_between_members_as_percent_of_their_mean_size": 7.8}, "r²SCAN-D4 against ωB97M-V": {"on_each_member's_sign": {"agree": 7, "disagree": 0}, "on_each_pair's_order": {"agree": 18, "disagree": 2, "too_close_to_tell": 1}, "mean_difference": -0.0129, "mean_absolute_difference_as_percent_of_the_mean_size": 2.1, "mean_absolute_difference_in_changes_between_members_as_percent_of_their_mean_size": 22.4}, "B2GP-PLYP-D3(BJ) against ωB97M-V": {"on_each_member's_sign": {"agree": 7, "disagree": 0}, "on_each_pair's_order": {"agree": 18, "disagree": 2, "too_close_to_tell": 1}, "mean_difference": 0.143, "mean_absolute_difference_as_percent_of_the_mean_size": 2.2, "mean_absolute_difference_in_changes_between_members_as_percent_of_their_mean_size": 16.2}, "CCSD(T) against ωB97M-V": {"on_each_member's_sign": {"agree": 6, "disagree": 0}, "on_each_pair's_order": {"agree": 13, "disagree": 0, "too_close_to_tell": 2}, "mean_difference": 0.205, "mean_absolute_difference_as_percent_of_the_mean_size": 2.7, "mean_absolute_difference_in_changes_between_members_as_percent_of_their_mean_size": 13.9}}}, {"quantity": "the adiabatic electron affinity, in eV", "methods_and_checks": ["Single points in PySCF, in a triple-zeta basis with diffuse functions (quadruple zeta for CCSD(T)), on ωB97X-D3(BJ) structures, with a shared spin–orbit shift and, unless the value is vertical, zero-point energy. A member may never have been made. Each ion has the lowest form that any start reached. Other isomers weren't searched for, and may lie lower. The check that follows covers only the members that are marked as within it. On 36 measured adiabatic electron affinities of transition metals' compounds (mostly oxides and carbonyls, with only two halides), ωB97M-V is off by a mean of 0.20 eV (9.8%), which passes the limit of 12% that was set beforehand, as do its trends."], "members": [{"member": "PdCp(allyl) (X = Cp)", "note": "PdCp(allyl)⁻ has 1 stretched or broken Pd–C bond (3.14 Å). So this value isn't comparable with an intact ion's.", "ωB97M-V": 0.5, "PBE0-D3(BJ)": 0.47, "r²SCAN-D4": 0.5, "B2GP-PLYP-D3(BJ)": 0.24, "CCSD(T)": 0.32}, {"member": "Pd(MeCp)(allyl) (X = MeCp, methylcyclopentadienyl)", "note": "Pd(MeCp)(allyl)⁻ has 1 stretched or broken Pd–C bond (3.10 Å). So this value isn't comparable with an intact ion's.", "ωB97M-V": 0.5, "PBE0-D3(BJ)": 0.49, "r²SCAN-D4": 0.52, "B2GP-PLYP-D3(BJ)": 0.25}, {"member": "Pd(allyl)2 (X = allyl, allyl)", "note": "In ωB97M-V the anion lies above the neutral and a free electron, so it's at best metastable.", "ωB97M-V": -0.06, "PBE0-D3(BJ)": -0.04, "r²SCAN-D4": 0.04, "B2GP-PLYP-D3(BJ)": -0.19, "CCSD(T)": -0.11}, {"member": "Pd(allyl)H (X = H)", "ωB97M-V": 0.89, "PBE0-D3(BJ)": 0.89, "r²SCAN-D4": 0.95, "B2GP-PLYP-D3(BJ)": 0.77, "CCSD(T)": 0.89}, {"member": "Pd(allyl)F (X = F)", "ωB97M-V": 1.31, "PBE0-D3(BJ)": 1.24, "r²SCAN-D4": 1.2, "B2GP-PLYP-D3(BJ)": 1.09, "CCSD(T)": 1.17}, {"member": "Pd(allyl)(NH2) (X = NH2, amido)", "ωB97M-V": 0.74, "PBE0-D3(BJ)": 0.63, "r²SCAN-D4": 0.59, "B2GP-PLYP-D3(BJ)": 0.46, "CCSD(T)": 0.6}, {"member": "Pd(allyl)(OH) (X = OH, hydroxo)", "ωB97M-V": 1.04, "PBE0-D3(BJ)": 0.95, "r²SCAN-D4": 0.9, "B2GP-PLYP-D3(BJ)": 0.78, "CCSD(T)": 0.9}], "agreement": {"margin": 0.05, "all methods": {"on_each_member's_sign": {"agree": 6, "disagree": 0, "too_close_to_tell": 1}, "on_each_pair's_order": {"agree": 19, "disagree": 0, "too_close_to_tell": 2}}, "PBE0-D3(BJ) against ωB97M-V": {"on_each_member's_sign": {"agree": 6, "disagree": 0, "too_close_to_tell": 1}, "on_each_pair's_order": {"agree": 20, "disagree": 0, "too_close_to_tell": 1}, "mean_difference": -0.0414, "mean_absolute_difference_as_percent_of_the_mean_size": 6.5, "mean_absolute_difference_in_changes_between_members_as_percent_of_their_mean_size": 11.3}, "r²SCAN-D4 against ωB97M-V": {"on_each_member's_sign": {"agree": 6, "disagree": 0, "too_close_to_tell": 1}, "on_each_pair's_order": {"agree": 19, "disagree": 0, "too_close_to_tell": 2}, "mean_difference": -0.0314, "mean_absolute_difference_as_percent_of_the_mean_size": 11.5, "mean_absolute_difference_in_changes_between_members_as_percent_of_their_mean_size": 22.9}, "B2GP-PLYP-D3(BJ) against ωB97M-V": {"on_each_member's_sign": {"agree": 7, "disagree": 0}, "on_each_pair's_order": {"agree": 19, "disagree": 0, "too_close_to_tell": 2}, "mean_difference": -0.217, "mean_absolute_difference_as_percent_of_the_mean_size": 30.2, "mean_absolute_difference_in_changes_between_members_as_percent_of_their_mean_size": 14.0}, "CCSD(T) against ωB97M-V": {"on_each_member's_sign": {"agree": 6, "disagree": 0}, "on_each_pair's_order": {"agree": 14, "disagree": 0, "too_close_to_tell": 1}, "mean_difference": -0.108, "mean_absolute_difference_as_percent_of_the_mean_size": 14.3, "mean_absolute_difference_in_changes_between_members_as_percent_of_their_mean_size": 13.6}}}, {"quantity": "the peak of the total cross section for ionisation by electrons, in Å²", "methods_and_checks": ["The binary-encounter-Bethe (BEB) model, on PySCF's Hartree–Fock orbitals with its threshold moved to DFT's ionisation energy, or on G₀W₀'s levels from ωB97X-D3(BJ). Both have core potentials beyond Ne. On 1 measured peak cross section of a transition metal's compound, BEB on Hartree–Fock's levels is off by 0.30 Å² (2.0%), but that is too few to judge."], "members": [{"member": "PdCp(allyl) (X = Cp)", "BEB on Hartree–Fock's levels": 23.7, "BEB on G₀W₀'s levels": 27.9}, {"member": "Pd(MeCp)(allyl) (X = MeCp, methylcyclopentadienyl)", "BEB on Hartree–Fock's levels": 26.3, "BEB on G₀W₀'s levels": 31.0}, {"member": "Pd(allyl)2 (X = allyl, allyl)", "BEB on Hartree–Fock's levels": 20.0, "BEB on G₀W₀'s levels": 23.9}, {"member": "Pd(allyl)H (X = H)", "BEB on Hartree–Fock's levels": 13.1, "BEB on G₀W₀'s levels": 15.5}, {"member": "Pd(allyl)F (X = F)", "BEB on Hartree–Fock's levels": 12.7, "BEB on G₀W₀'s levels": 15.2}, {"member": "Pd(allyl)(NH2) (X = NH2, amido)", "BEB on Hartree–Fock's levels": 15.2, "BEB on G₀W₀'s levels": 18.2}, {"member": "Pd(allyl)(OH) (X = OH, hydroxo)", "BEB on Hartree–Fock's levels": 14.1, "BEB on G₀W₀'s levels": 16.8}], "agreement": {"BEB on G₀W₀'s levels against BEB on Hartree–Fock's levels": {"on_each_member's_sign": {"agree": 7, "disagree": 0}, "on_each_pair's_order": {"agree": 21, "disagree": 0}, "mean_difference": 3.34, "mean_absolute_difference_as_percent_of_the_mean_size": 18.7, "mean_absolute_difference_in_changes_between_members_as_percent_of_their_mean_size": 16.9}}}, {"quantity": "the mean static electronic polarisability, in Å³", "methods_and_checks": ["ωB97M-V without its VV10 term, in PySCF, with all electrons in x2c-TZVPPall and diffuse functions. The polarisability is the electronic part alone, from the dipole in small static fields. The check that follows covers only the members that are marked as within it. On 16 measured polarisabilities (of hydrides, halides, three metallocenes and OsO4), ωB97M-V is off by a mean of 0.31 Å³ (3.6%), which passes the limit of 6% that was set beforehand, as do its trends."], "members": [{"member": "PdCp(allyl) (X = Cp)", "ωB97M-V": 18.9}, {"member": "Pd(MeCp)(allyl) (X = MeCp, methylcyclopentadienyl)", "ωB97M-V": 20.8}, {"member": "Pd(allyl)2 (X = allyl, allyl)", "ωB97M-V": 16.4}, {"member": "Pd(allyl)H (X = H)", "ωB97M-V": 11.0}, {"member": "Pd(allyl)F (X = F)", "ωB97M-V": 9.68}, {"member": "Pd(allyl)(NH2) (X = NH2, amido)", "ωB97M-V": 12.8}, {"member": "Pd(allyl)(OH) (X = OH, hydroxo)", "ωB97M-V": 11.1}]}]}